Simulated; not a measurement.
{"formula": "CdTiO3", "space_group": "Pmc2_1", "property": "electronic permittivity and Born charges", "method": {"name": "HSE06 perturbation theory, with the ions held, on the structure from r²SCAN", "program": "dft", "known_error": "In our tests of HSE06 on 19 crystals without moments, the electronic permittivity was typically 2% from the measured one, and at worst 35% too low."}, "notes": ["The indices and the reflectance, at normal incidence, hold well below the gap and above the vibrations, and the polarisability is by Clausius and Mossotti's relation. A single permittivity is a mean over directions, and the single index and the reflectance follow from the mean electronic permittivity. The principal indices are listed lowest first, and the birefringence is their spread.", "Tensors have x along a and y in the plane of a and b, and a Born tensor is that of the atom at its site's listed position, with a row for each direction of the field. An element's sites are numbered in the structure's order.", "The structure's stability wasn't tested in HSE06.", "The remaining notes are on the crystal's structure and ground state.", "A real form can lie above another if it is made at high pressure or temperature. DFT can also misrank two forms, as r²SCAN puts rutile above anatase, and hcp Co above bcc.", "The gap in r²SCAN is typically 20 to 30% too narrow, by our tests."], "caution": "The crystal's structure or ground state is in some doubt; see the notes after the results.", "structure": {"cell": {"a": 7.612, "b": 5.32, "c": 5.442}, "sites": [["Cd", "2a", 0, 0.2372, 0], ["Cd", "2b", 0.5, 0.2537, 0.0816], ["Ti", "4c", 0.2493, 0.2549, 0.5315], ["O", "2a", 0, 0.3424, 0.5796], ["O", "2b", 0.5, 0.1605, 0.5208], ["O", "4c", 0.2014, 0.0516, 0.2541], ["O", "4c", 0.2971, 0.4505, 0.8487]], "relaxed_in": "r²SCAN", "starting_structure": "a calculated one from the Materials Project"}, "values": {"electronic_permittivity": 5.52, "refractive_index": 2.35, "principal_refractive_indices": [2.331, 2.358, 2.362], "birefringence": 0.031, "reflectance_below_the_gap": 0.162, "electronic_polarisability_Å3_per_formula_unit": 7.91, "electronic_permittivity_tensor": [[5.56, 0, 0], [0, 5.58, 0], [0, 0, 5.43]], "born_charges_e": [{"site": "Cd1", "mean": 2.6, "tensor": [[2.59, 0, 0], [0, 2.62, 0.01], [0, -0.21, 2.58]]}, {"site": "Cd2", "mean": 2.55, "tensor": [[2.57, 0, 0], [0, 2.58, -0.23], [0, -0.07, 2.51]]}, {"site": "Ti", "mean": 6.4, "tensor": [[6.5, -0.38, -0.27], [0.58, 6.45, 0.53], [-0.21, -0.22, 6.26]]}, {"site": "O1", "mean": -3.01, "tensor": [[-5.06, 0, 0], [0, -2.04, -0.08], [0, 0.13, -1.92]]}, {"site": "O2", "mean": -3.0, "tensor": [[-5.08, 0, 0], [0, -2.15, -0.02], [0, 0.25, -1.78]]}, {"site": "O3", "mean": -3.01, "tensor": [[-2.01, -0.15, -0.23], [-0.16, -3.39, -1.57], [-0.15, -1.58, -3.61]]}, {"site": "O4", "mean": -2.97, "tensor": [[-2.0, 0.19, 0.02], [0.15, -3.57, -1.46], [-0.02, -1.46, -3.34]]}]}, "ground_state": {"method": "r²SCAN", "program": "dft", "energy_above_hull_meV_per_atom": 26, "magnetic_order": "none"}, "notes_on_the_results": {"notes": ["The remaining notes are on the crystal's structure and ground state.", "The crystal lies 26 meV per atom above another structure of this formula, one from the Materials Project in space group R-3."]}, "run_times": {"this_property": ["HSE06 single point (20 atoms, 24 k-points): 48 s on 16 vCPUs (Intel Xeon).", "HSE06 DFPT permittivity and Born charges with their ground state (20 atoms, 24 k-points, further k-points of its own for the field's response): 3.9 min on 16 vCPUs (Intel Xeon).", "Together these used 75 vCPU-minutes."]}}